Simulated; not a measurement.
{"material": "amorphous In₅₆W₁₇Al₁₅Si₁₂ oxide", "family": "amorphous oxide semiconductors", "design": {"base": "In", "second": "Al", "second_percent": 15, "third": "Si", "third_percent": 12, "fourth": "W", "fourth_percent": 17}, "nominal_atomic_percent": {"Al": 5.33, "In": 19.89, "O": 64.48, "Si": 4.26, "W": 6.04}, "method": "One cell of this glass, which learned potentials quenched from the melt and DFT then relaxed. One cell's values scatter about the glass's. Springs kept the hot anions from pairing. So fast a quench leaves more disorder than a real glass has, and the composition may really crystallise or unmix. VASP then calculated the cells in r²SCAN+rVV10 at one k-point, without spin. A cell counts as relaxed if no force is over 0.15 eV/Å. A learned potential proposes how the ions follow a strain or a field, and directions in which it slides are pinned. That can leave one cell's modulus a fifth too high. The moduli are Voigt's averages, an upper bound. Neighbours are counted within 1.32 times the cation's usual distance to its three nearest anions, and their means are over the cations. The mean bond length averages each kind of bond's median. The formation energy is from the elements' crystals and molecules, whose runs had their own cutoff and k-meshes, with no correction. The electrons' responses are plain r²SCAN's. The spectrum is of independent electrons on a finer mesh, with the empty bands raised by HSE06's shift. Tauc's line is fitted where α is 30,000 to 200,000 per cm, and no gap is given where it ends well below the cells' lowest transitions. The index is at 633 nm, from ε∞ in a finite field, with that spectrum's dispersion.", "check_against_measurements": {"summary": "Against measurements on dense films and bulk glasses of oxides and oxynitrides, this method's mean error, and its root-mean-square error in a change, were: density 1% low and 5% (45 cases); Young's modulus 18% low and 21% (29 cases); index 1% high and 3% (34 cases); dielectric constant κ 3% low and 37% (76 cases); Tauc gap 13% low and 23% (31 cases, and 1 with no value). Over amorphous materials of all sorts, they were 1% high and 2% for 50 bond lengths, and 1% high and 13% for 53 coordination numbers. No formation energy or thermal conductivity was compared.", "properties": {"density": {"bar": "met", "least_change_taken_as_resolved": "12%"}, "Young's modulus": {"bar": "missed, with an error in a change of 21% (23% among films), against a bar of 11% and 64% for predicting no change", "least_change_taken_as_resolved": "26%"}, "refractive index": {"bar": "missed, with an error in a change of 4.1% among films, against a bar of 3.5% and 19% for predicting no change", "least_change_taken_as_resolved": "7%"}, "dielectric constant κ": {"bar": "missed, with an error in a change of 37% (45% among films), against a bar of 15% and 90% for predicting no change", "least_change_taken_as_resolved": "57%"}, "mean bond length": {"bar": "missed, with an error in a change of 2.7% among films, against a bar of 2% and 22% for predicting no change", "least_change_taken_as_resolved": "4%"}, "mean coordination number": {"bar": "missed, with an error in a change of 13% (15% among films), against a bar of 10% and 69% for predicting no change", "least_change_taken_as_resolved": "17%"}}}, "atoms_in_the_cell": {"Al": 5, "In": 19, "O": 62, "Si": 4, "W": 6}, "density_g_per_cm3": 5.918, "youngs_modulus_gpa": 72.939, "mean_coordination": 5.176, "mean_bond_length_angstrom": 2.006, "formation_energy_ev_per_atom": -2.209, "bulk_modulus_gpa": 76.144, "shear_modulus_gpa": 27.209, "failures": [], "structure_from_the_learned_potential": {"cubic_cell_side_angstrom": 10.886, "positions_angstrom": {"Al": [[5.842, 10.209, 7.316], [7.627, 6.171, 2.274], [4.005, 2.467, 0.467], [8.216, 8.4, 6.027], [3.707, 5.427, 9.5]], "In": [[2.474, 7.635, 4.636], [1.312, 1.598, 1.718], [3.739, 10.315, 9.896], [0.604, 9.245, 7.424], [9.748, 4.099, 1.824], [7.545, 2.259, 6.716], [5.961, 8.11, 10.467], [6.407, 5.491, 7.151], [4.474, 3.409, 5.455], [6.396, 4.669, 10.862], [4.443, 2.313, 8.309], [8.559, 10.271, 8.694], [6.539, 2.994, 2.983], [1.097, 2.487, 7.322], [3.375, 7.436, 1.415], [8.651, 6.88, 8.868], [10.813, 9.466, 3.659], [3.565, 7.834, 7.803], [2.875, 10.686, 5.964]], "O": [[2.356, 5.474, 4.467], [0.093, 4.785, 7.402], [3.807, 0.29, 4.219], [1.63, 10.82, 0.399], [9.168, 2.461, 8.292], [4.249, 7.124, 3.433], [9.433, 9.202, 7.104], [4.444, 3.907, 10.07], [10.217, 5.58, 5.012], [4.478, 6.024, 8.018], [5.711, 2.635, 0.994], [0.728, 1.052, 3.674], [1.55, 7.923, 0.291], [5.863, 3.402, 7.329], [10.426, 9.427, 1.527], [9.273, 10.883, 3.609], [10.341, 2.217, 0.965], [5.774, 9.86, 2.817], [2.725, 9.106, 2.776], [7.956, 6.871, 6.876], [0.618, 3.928, 2.906], [2.597, 3.105, 1.303], [7.836, 8.604, 9.706], [7.633, 2.935, 10.346], [2.299, 9.231, 8.813], [2.013, 5.435, 9.108], [4.465, 0.45, 7.201], [0.621, 2.431, 9.385], [4.364, 9.166, 0.656], [3.147, 2.966, 3.914], [10.544, 9.678, 9.473], [3.824, 0.873, 1.561], [7.652, 4.406, 1.834], [7.516, 1.189, 2.033], [6.865, 6.668, 0.818], [4.357, 6.647, 10.597], [8.992, 2.814, 3.562], [2.594, 5.588, 1.735], [9.226, 8.047, 4.537], [6.247, 2.423, 4.89], [9.163, 1.104, 5.928], [8.83, 0.791, 10.352], [5.141, 9.141, 8.673], [6.827, 6.477, 3.748], [3.044, 3.047, 6.961], [9.381, 6.183, 2.572], [5.022, 4.619, 2.994], [6.775, 9.316, 6.195], [0.598, 7.415, 3.506], [5.13, 5.447, 5.442], [1.197, 9.351, 5.286], [7.022, 0.554, 7.926], [1.498, 7.155, 7.114], [1.247, 0.456, 7.058], [3.69, 8.713, 5.968], [7.089, 5.594, 9.151], [8.444, 4.16, 6.357], [9.769, 4.373, 10.498], [3.622, 1.449, 9.931], [6.065, 0.141, 10.6], [10.82, 3.039, 5.624], [10.637, 6.895, 9.005]], "Si": [[10.007, 4.408, 6.095], [0.858, 6.057, 8.186], [5.302, 5.973, 3.89], [10.068, 6.761, 3.953]], "W": [[2.358, 4.38, 3.046], [9.893, 1.497, 4.353], [9.809, 2.652, 9.943], [4.14, 10.352, 2.665], [0.594, 9.381, 0.109], [7.201, 1.326, 0.319]]}}, "structure_relaxed_by_dft": {"cubic_cell_side_angstrom": 10.828, "positions_angstrom": {"Al": [[5.764, 10.181, 7.281], [7.588, 6.181, 2.245], [4.008, 2.475, 0.494], [8.149, 8.394, 5.95], [3.698, 5.418, 9.482]], "In": [[2.438, 7.51, 4.753], [1.345, 1.565, 1.719], [3.639, 10.271, 9.829], [0.565, 9.143, 7.398], [9.711, 4.104, 1.813], [7.49, 2.253, 6.684], [5.917, 8.174, 10.486], [6.395, 5.462, 7.085], [4.404, 3.379, 5.431], [6.423, 4.64, 10.77], [4.414, 2.328, 8.287], [8.489, 10.249, 8.612], [6.518, 2.99, 2.981], [1.055, 2.458, 7.315], [3.275, 7.433, 1.427], [8.619, 6.872, 8.798], [0.082, 9.46, 3.581], [3.589, 7.782, 7.793], [2.821, 10.628, 5.936]], "O": [[2.358, 5.366, 4.489], [0.111, 4.713, 7.339], [3.873, 0.268, 4.255], [1.642, 10.756, 0.343], [9.186, 2.41, 8.229], [4.159, 7.109, 3.434], [9.355, 9.182, 7.036], [4.448, 3.912, 10.058], [10.18, 5.557, 4.966], [4.504, 5.977, 8.005], [5.72, 2.597, 0.991], [0.759, 0.954, 3.653], [1.463, 7.821, 0.278], [5.821, 3.396, 7.29], [10.344, 9.404, 1.497], [9.266, 10.799, 3.563], [10.289, 2.194, 0.98], [5.749, 9.732, 2.749], [2.623, 9.134, 2.773], [7.896, 6.871, 6.813], [0.608, 3.845, 2.92], [2.578, 3.125, 1.277], [7.782, 8.574, 9.642], [7.646, 2.899, 10.316], [2.233, 9.116, 8.787], [2.01, 5.404, 9.057], [4.374, 0.462, 7.208], [0.66, 2.406, 9.387], [4.263, 9.171, 0.682], [3.139, 2.88, 3.862], [10.448, 9.632, 9.402], [3.792, 0.913, 1.614], [7.609, 4.41, 1.836], [7.476, 1.134, 2.068], [6.845, 6.659, 0.771], [4.299, 6.685, 10.547], [8.912, 2.795, 3.547], [2.489, 5.597, 1.753], [9.183, 8.034, 4.498], [6.185, 2.402, 4.868], [9.05, 1.066, 5.872], [8.816, 0.765, 10.309], [5.096, 9.12, 8.654], [6.754, 6.479, 3.702], [2.993, 3.054, 6.954], [9.341, 6.182, 2.54], [4.946, 4.61, 2.938], [6.721, 9.324, 6.155], [0.638, 7.371, 3.494], [5.087, 5.411, 5.395], [1.188, 9.266, 5.312], [6.924, 0.599, 7.92], [1.606, 7.021, 6.951], [1.195, 0.435, 7.059], [3.716, 8.679, 5.967], [7.173, 5.464, 9.053], [8.392, 4.141, 6.296], [9.76, 4.384, 10.436], [3.638, 1.455, 9.914], [6.08, 0.049, 10.583], [10.758, 2.985, 5.561], [10.627, 6.959, 8.743]], "Si": [[9.958, 4.37, 6.025], [0.908, 5.998, 8.057], [5.234, 5.959, 3.85], [10.024, 6.761, 3.925]], "W": [[2.355, 4.326, 3.019], [9.835, 1.479, 4.329], [9.773, 2.641, 9.914], [4.122, 10.289, 2.671], [0.572, 9.323, 0.077], [7.189, 1.27, 0.35]]}}, "run_times": ["melt and quench on the learned potential PET-MAD-S 1.6 (with VASP's single points, to correct its pressure), 6 runs (96 to 104 atoms): 2,040 to 3,646 s each on 16 vCPUs (AMD EPYC, Intel Xeon).", "r²SCAN+rVV10 relaxation in VASP, 6 runs (96 to 104 atoms): 958 to 2,897 s each on 16 vCPUs (AMD EPYC, Intel Xeon).", "r²SCAN response to a field in VASP, 4 runs (96 to 104 atoms): 1,370 to 3,861 s each on 16 vCPUs (AMD EPYC, Intel Xeon).", "r²SCAN+rVV10 force constants in VASP, 4 runs (96 to 104 atoms): 902 to 1,121 s each on 16 vCPUs (AMD EPYC, Intel Xeon).", "r²SCAN+rVV10 elastic constants in VASP, 5 runs (96 to 104 atoms): 1,174 to 1,864 s each on 16 vCPUs (AMD EPYC, Intel Xeon).", "HSE06 levels in VASP, 4 runs (96 to 104 atoms): 277 to 359 s each on 16 vCPUs (AMD EPYC, Intel Xeon).", "r²SCAN optical spectrum in VASP, 4 runs (96 to 104 atoms): 1,375 to 3,732 s each on 16 vCPUs (AMD EPYC).", "r²SCAN+rVV10 elastic constants in VASP, with no result: 1,409 s on 16 vCPUs (AMD EPYC)."]}